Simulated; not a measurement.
{"material": "amorphous Ta₈₅La₁₅ oxide", "family": "optical oxide films and glasses", "design": {"base": "Ta", "second": "La", "second_percent": 15, "third": null, "third_percent": 0, "fourth": null, "fourth_percent": 0}, "nominal_atomic_percent": {"La": 4.48, "O": 70.15, "Ta": 25.37}, "method": "One cell of this glass, which learned potentials quenched from the melt and DFT then relaxed. One cell's values scatter about the glass's. Springs kept the hot anions from pairing. So fast a quench leaves more disorder than a real glass has, and the composition may really crystallise or unmix. VASP then calculated the cells in r²SCAN+rVV10 at one k-point, without spin. A cell counts as relaxed if no force is over 0.15 eV/Å. A learned potential proposes how the ions follow a strain or a field, and directions in which it slides are pinned. That can leave one cell's modulus a fifth too high. The moduli are Voigt's averages, an upper bound. Neighbours are counted within 1.32 times the cation's usual distance to its three nearest anions, and their means are over the cations. The mean bond length averages each kind of bond's median. The formation energy is from the elements' crystals and molecules, whose runs had their own cutoff and k-meshes, with no correction. The electrons' responses are plain r²SCAN's. The spectrum is of independent electrons on a finer mesh, with the empty bands raised by HSE06's shift. Tauc's line is fitted where α is 30,000 to 200,000 per cm, and no gap is given where it ends well below the cells' lowest transitions. The index is at 633 nm, from ε∞ in a finite field, with that spectrum's dispersion.", "check_against_measurements": {"summary": "Against measurements on dense films and bulk glasses of oxides and oxynitrides, this method's mean error, and its root-mean-square error in a change, were: density 1% low and 5% (45 cases); Young's modulus 18% low and 21% (29 cases); index 1% high and 3% (34 cases); dielectric constant κ 3% low and 37% (76 cases); Tauc gap 13% low and 23% (31 cases, and 1 with no value). Over amorphous materials of all sorts, they were 1% high and 2% for 50 bond lengths, and 1% high and 13% for 53 coordination numbers. No formation energy or thermal conductivity was compared.", "properties": {"density": {"bar": "met", "least_change_taken_as_resolved": "12%"}, "Young's modulus": {"bar": "missed, with an error in a change of 21% (23% among films), against a bar of 11% and 64% for predicting no change", "least_change_taken_as_resolved": "26%"}, "refractive index": {"bar": "missed, with an error in a change of 4.1% among films, against a bar of 3.5% and 19% for predicting no change", "least_change_taken_as_resolved": "7%"}, "dielectric constant κ": {"bar": "missed, with an error in a change of 37% (45% among films), against a bar of 15% and 90% for predicting no change", "least_change_taken_as_resolved": "57%"}, "Tauc gap": {"bar": "missed, with an error in a change of 23%, against a bar of 9% and 39% for predicting no change", "least_change_taken_as_resolved": "26%"}, "mean bond length": {"bar": "missed, with an error in a change of 2.7% among films, against a bar of 2% and 22% for predicting no change", "least_change_taken_as_resolved": "4%"}, "mean coordination number": {"bar": "missed, with an error in a change of 13% (15% among films), against a bar of 10% and 69% for predicting no change", "least_change_taken_as_resolved": "17%"}}}, "atoms_in_the_cell": {"La": 5, "O": 70, "Ta": 25}, "density_g_per_cm3": 6.984, "youngs_modulus_gpa": 74.006, "mean_coordination": 5.767, "mean_bond_length_angstrom": 2.061, "formation_energy_ev_per_atom": -3.144, "static_dielectric_constant": 17.68, "refractive_index": 2.023, "tauc_gap_ev": 4.837, "bulk_modulus_gpa": 61.458, "shear_modulus_gpa": 28.479, "electronic_dielectric_constant": 3.941, "hse06_gap_between_levels_at_gamma_ev": 4.752, "failures": [], "structure_from_the_learned_potential": {"cubic_cell_side_angstrom": 11.507, "positions_angstrom": {"La": [[0.715, 6.622, 1.74], [7.356, 4.797, 3.958], [9.681, 4.421, 0.238], [3.432, 11.347, 6.303], [3.83, 0.985, 10.259]], "O": [[3.986, 7.436, 10.643], [2.646, 3.741, 6.024], [1.821, 6.914, 8.971], [1.235, 0.662, 6.843], [0.133, 3.859, 1.809], [5.364, 4.727, 2.336], [5.94, 7.378, 8.625], [4.802, 11.184, 8.315], [10.079, 10.227, 10.481], [0.584, 8.71, 0.318], [5.831, 9.473, 10.251], [6.314, 6.574, 5.141], [3.854, 2.566, 8.617], [7.449, 8.182, 3.118], [3.886, 8.72, 7.999], [6.085, 9.802, 1.438], [10.995, 3.097, 6.816], [0.279, 4.272, 4.608], [4.644, 1.87, 6.175], [0.452, 5.256, 11.037], [10.099, 4.496, 9.241], [7.681, 4.885, 8.236], [7.596, 9.899, 8.042], [3.298, 9.043, 1.555], [1.332, 4.461, 8.239], [0.959, 11.124, 10.52], [4.054, 5.402, 8.046], [11.184, 8.318, 6.784], [2.817, 5.8, 1.347], [1.613, 7.989, 3.468], [7.355, 10.354, 4.358], [8.291, 7.936, 10.323], [6.929, 0.455, 6.496], [10.149, 6.807, 0.765], [10.547, 0.958, 8.574], [1.65, 6.425, 5.979], [10.897, 5.698, 7.177], [8.915, 9.254, 1.082], [2.669, 3.107, 2.399], [7.992, 5.488, 1.884], [6.799, 2.521, 4.253], [5.885, 9.388, 6.287], [8.94, 5.391, 5.782], [7.595, 0.392, 1.962], [8.371, 2.77, 6.751], [5.897, 3.985, 6.565], [1.204, 10.385, 2.349], [5.903, 1.091, 11.079], [10.862, 7.181, 4.541], [4.736, 8.551, 3.79], [2.656, 9.064, 5.489], [9.027, 1.241, 10.99], [0.048, 2.011, 11.243], [3.357, 11.103, 3.993], [8.824, 7.156, 7.865], [8.408, 8.498, 5.669], [7.635, 5.467, 10.712], [7.466, 3.264, 0.775], [5.031, 4.481, 11.355], [9.726, 10.662, 3.034], [9.335, 3.375, 3.227], [9.664, 11.28, 6.329], [2.351, 0.637, 0.824], [10.795, 7.363, 9.683], [0.259, 1.384, 2.427], [5.867, 7.202, 0.781], [0.338, 10.057, 4.863], [2.798, 3.096, 11.393], [11.033, 1.343, 4.693], [3.436, 10.105, 10.934]], "Ta": [[9.747, 7.212, 6.147], [4.121, 3.675, 7.217], [0.24, 5.751, 9.299], [1.814, 10.161, 0.447], [11.056, 3.014, 3.442], [1.023, 4.687, 6.387], [6.486, 5.432, 0.76], [10.722, 0.468, 10.328], [0.945, 8.14, 5.341], [1.495, 2.305, 1.034], [11.373, 11.192, 3.489], [3.769, 4.279, 1.297], [3.078, 9.356, 3.518], [5.704, 9.56, 8.332], [3.653, 7.086, 8.874], [11.024, 1.185, 6.706], [9.254, 4.322, 7.414], [7.992, 10.452, 6.239], [6.394, 8.308, 4.703], [7.821, 9.943, 2.387], [6.555, 2.243, 5.998], [7.573, 6.631, 9.121], [7.446, 1.461, 0.468], [4.924, 8.841, 0.279], [9.951, 8.342, 11.124]]}}, "structure_relaxed_by_dft": {"cubic_cell_side_angstrom": 11.465, "positions_angstrom": {"La": [[0.669, 6.599, 1.772], [7.313, 4.739, 3.95], [9.661, 4.334, 0.22], [3.421, 11.254, 6.298], [3.817, 0.997, 10.206]], "O": [[3.977, 7.4, 10.598], [2.64, 3.726, 5.94], [1.814, 6.891, 8.915], [1.232, 0.644, 6.861], [0.145, 3.842, 1.797], [5.347, 4.749, 2.364], [5.898, 7.376, 8.594], [4.792, 11.159, 8.302], [9.992, 10.242, 10.477], [0.53, 8.697, 0.29], [5.849, 9.458, 10.241], [6.3, 6.525, 5.158], [3.847, 2.583, 8.576], [7.433, 8.126, 3.118], [3.857, 8.734, 7.966], [6.041, 9.773, 1.47], [10.97, 3.099, 6.768], [0.257, 4.299, 4.568], [4.616, 1.844, 6.141], [0.446, 5.233, 11.002], [10.071, 4.454, 9.196], [7.627, 4.822, 8.218], [7.596, 9.842, 8.033], [3.275, 9.03, 1.526], [1.339, 4.412, 8.208], [0.939, 11.109, 10.444], [4.053, 5.406, 7.952], [11.154, 8.266, 6.778], [2.791, 5.828, 1.387], [1.609, 7.974, 3.463], [7.307, 10.315, 4.343], [8.262, 7.902, 10.259], [6.887, 0.419, 6.502], [10.097, 6.763, 0.739], [10.461, 1.018, 8.547], [1.668, 6.396, 5.958], [10.86, 5.676, 7.148], [8.877, 9.195, 1.082], [2.685, 3.101, 2.41], [7.996, 5.481, 1.916], [6.775, 2.446, 4.204], [5.873, 9.351, 6.278], [8.915, 5.35, 5.743], [7.579, 0.393, 1.975], [8.355, 2.726, 6.707], [5.896, 3.957, 6.483], [1.187, 10.331, 2.322], [5.889, 1.059, 11.036], [10.834, 7.172, 4.509], [4.718, 8.498, 3.75], [2.684, 9.018, 5.478], [9.016, 1.381, 11.005], [0.075, 2.039, 11.197], [3.318, 11.081, 3.978], [8.771, 7.079, 7.814], [8.383, 8.46, 5.649], [7.645, 5.427, 10.683], [7.349, 3.285, 0.843], [5.005, 4.526, 11.322], [9.697, 10.586, 3.046], [9.28, 3.333, 3.182], [9.64, 11.233, 6.303], [2.35, 0.626, 0.81], [10.749, 7.337, 9.624], [0.282, 1.375, 2.424], [5.878, 7.191, 0.763], [0.383, 10.038, 4.878], [2.796, 3.121, 11.364], [11.009, 1.352, 4.681], [3.417, 10.065, 10.851]], "Ta": [[9.726, 7.168, 6.112], [4.112, 3.665, 7.147], [0.25, 5.73, 9.256], [1.8, 10.139, 0.414], [11.007, 2.997, 3.437], [1.019, 4.651, 6.356], [6.494, 5.416, 0.777], [10.657, 0.509, 10.298], [0.971, 8.109, 5.349], [1.504, 2.308, 1.042], [11.345, 11.148, 3.489], [3.754, 4.312, 1.316], [3.066, 9.329, 3.489], [5.703, 9.526, 8.329], [3.654, 7.075, 8.814], [10.981, 1.179, 6.692], [9.213, 4.292, 7.386], [7.969, 10.385, 6.225], [6.365, 8.257, 4.69], [7.783, 9.907, 2.389], [6.533, 2.193, 5.955], [7.528, 6.588, 9.091], [7.398, 1.486, 0.502], [4.903, 8.809, 0.278], [9.924, 8.322, 11.086]]}}, "run_times": ["melt and quench on the learned potential PET-MAD-S 1.6 (with VASP's single points, to correct its pressure), 4 runs (100 to 101 atoms): 5,688 to 10,091 s each on 4 vCPUs (AMD EPYC, Intel Xeon).", "r²SCAN+rVV10 relaxation in VASP, 6 runs (100 to 101 atoms): 851 to 6,715 s each on 16 vCPUs (AMD EPYC, Intel Xeon).", "r²SCAN response to a field in VASP, 4 runs (100 to 101 atoms): 1,628 to 6,869 s each on 16 vCPUs (AMD EPYC, Intel Xeon).", "r²SCAN+rVV10 force constants in VASP, 4 runs (100 to 101 atoms): 1,047 to 2,248 s each on 16 vCPUs (AMD EPYC).", "r²SCAN+rVV10 elastic constants in VASP, 6 runs (100 to 101 atoms): 1,210 to 2,556 s each on 16 vCPUs (AMD EPYC, Intel Xeon).", "HSE06 levels in VASP, 4 runs (100 to 101 atoms): 325 to 494 s each on 16 vCPUs (AMD EPYC, Intel Xeon).", "r²SCAN optical spectrum in VASP, 4 runs (100 to 101 atoms): 743 to 1,425 s each on 16 vCPUs (AMD EPYC, Intel Xeon).", "melt and quench on the learned potential PET-MAD-S 1.6, 2 runs (101 atoms): 6,005 to 7,273 s each on 4 vCPUs (Intel Xeon).", "r²SCAN response to a field in VASP (again, by damped steps, as the Born charges had missed their sum rule) (101 atoms): 7,152 s on 16 vCPUs (AMD EPYC)."]}